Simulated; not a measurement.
{"formula": "BaMg2Pd", "space_group": "Cmcm", "property": "relaxed structure and formation energy", "method": {"name": "r²SCAN", "program": "dft", "known_error": "On alloys and other crystals with few anions or none in our tests, it missed measured formation enthalpies by 0.05 eV per atom and volumes by 1.5% on average. Its competing phases and elements may have used any of our builds. Put on one zero, their energies agreed within 0.13 meV per atom in nine of ten, but about one magnetic run in fifty ended in another state."}, "notes": ["A learned potential took the relaxation's first steps, and DFT finished it. No distortion of lower symmetry was looked for, except any that an order of spins or orbitals brings, so the crystal may be unstable against one.", "The hull is built from a list of measured and predicted phases of these elements, in the same method. Most of those were relaxed by a learned potential and then loosely by DFT, which in a few left the potential's cell as it was.", "In our tests the cohesive energies of 22 transition metals missed by 0.4 eV per atom on average, and a compound carries its elements' errors in proportion.", "The states at the Fermi level are averaged over about 0.1 eV.", "The formation energy is relative to bcc Ba, hcp Mg and fcc Pd (ferromagnetic in r²SCAN, unlike the real metal; the moments lower that metal by about 10 meV per Pd atom).", "Our list of phases has no other structure of this formula, so none was compared."], "values": {"formation_energy_eV_per_atom": -0.43, "energy_above_hull_meV_per_atom": 0, "cohesive_energy_eV_per_atom": 2.82, "band_gap_eV": 0.0, "states_at_fermi_level_per_eV_per_atom": 0.6, "unenhanced_sommerfeld_coefficient_mJ_per_K2_per_mol_of_atoms": 1.41, "density_g_per_cm3": 4.43, "volume_Å3_per_atom": 27.41, "magnetic_order": "none", "dimensions_of_bonding": 3, "is_polar": false, "nearest_neighbours_Å": {"Mg–Pd": 2.78, "Ba–Pd": 3.24}, "neighbours": {"Ba": "3 Pd (1 at 3.24 and 2 at 3.52 Å) and 10 Mg (2 at 3.63, 4 at 3.73 and 4 at 3.81 Å)", "Mg": "3 Pd (2 at 2.78 and 1 at 2.83 Å), 3 Mg (2 at 3.03 and 1 at 3.09 Å) and 5 Ba (1 at 3.63, 2 at 3.73 and 2 at 3.81 Å)", "Pd": "6 Mg (4 at 2.78 and 2 at 2.83 Å) and 3 Ba (1 at 3.24 and 2 at 3.52 Å)"}, "lowest_mixture_of_other_formulas": [{"formula": "BaMg4Pd2", "space_group": "P4_2/mnm", "share_of_atoms": 0.761, "formation_energy_eV_per_atom": -0.46, "structure_is_from": "Alexandria"}, {"formula": "Ba10Pd3", "space_group": "C2", "share_of_atoms": 0.141, "formation_energy_eV_per_atom": -0.328, "structure_is_from": "our own calculations"}, {"formula": "BaMg2", "space_group": "P6_3/mmc", "share_of_atoms": 0.098, "formation_energy_eV_per_atom": -0.097, "structure_is_from": "the Materials Project"}], "energy_above_that_mixture_meV_per_atom": -24}, "structure": {"cell": {"a": 4.484, "b": 11.896, "c": 8.222}, "sites": [["Ba", "4c", 0, 0.0486, 0.25], ["Mg", "8f", 0, 0.3244, 0.0619], ["Pd", "4c", 0, 0.7763, 0.25]], "relaxed_in": "r²SCAN", "before_relaxation": {"source": "a calculated one from the Open Quantum Materials Database", "space_group": "Cmcm", "cell": {"a": 4.451, "b": 11.923, "c": 8.281}, "sites": [["Ba", "4c", 0, 0.0502, 0.25], ["Mg", "8f", 0, 0.3268, 0.0612], ["Pd", "4c", 0, 0.774, 0.25]]}}, "notes_on_the_results": {"notes": ["The relaxed crystal is itself among the listed phases, one built by analogy with a form of SrMg₂Pd.", "No moments survive from a start with parallel spins."]}, "run_times": {"relaxation_and_ground_state": ["The learned potential PET-MAD, first guess at the structure, which DFT may not use (8 atoms): 11 s on 4 vCPUs (AMD EPYC).", "r²SCAN single point, 4 runs (8 atoms): from 8 s (144 k-points, light settings) to 20 s (432 k-points) on 4 vCPUs (AMD EPYC), summing to 62 s.", "r²SCAN relaxation (8 atoms, 240 k-points, 4 steps): 8 s on 16 vCPUs (AMD EPYC).", "r²SCAN single point with band energies (8 atoms, 240 k-points, bands at 172 k-points): 9 s on 16 vCPUs (AMD EPYC).", "Together these used 9.4 vCPU-minutes."]}}